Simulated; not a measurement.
{"formula": "ZnRh2Se4", "space_group": "Fd-3m", "property": "point defect", "of": {"defect": "interstitial H"}, "method": {"name": "DD-RSH-CAM supercell at one k-point, with the atoms held where r²SCAN left them after a search in PBEsol, and corrected for its size", "program": "VASP 6.6.1, with our DFT code for the band gap and the permittivities, our DFT code for the step to the valence-band top, and pydefect 0.10.1 for the correction", "known_error": "Hydrogen's levels were 0.13 eV from measured ones on average in eight semiconductors. Any check of this hybrid's levels against measurement, here or in the notes, used r²SCAN's step from the supercell's highest filled level to the valence-band top. None was repeated with the hybrid's own step, which is used here. That step is calculated in our DFT code, and is taken to be the same in VASP."}, "notes": ["Charges from +1 to −1 were calculated, in a supercell of 56 atoms whose images lie 10.5 Å apart. There, at one mean-value k-point, away from Γ, VASP relaxed eleven defect structures with PBEsol, and then, with r²SCAN, the best at each charge that the defect held. A relaxation stops, often at its first step in the second functional, once it is predicted to gain under 4 meV more in the first or 8 meV in the second, and that gain is counted. One that runs out of steps may have up to 50 meV left. The size correction (after Kumagai and Oba) uses a static permittivity of 15.4.", "Only its likeliest places were calculated, so a lower one may have been missed. Only the nearest neighbours are listed, so longer bonds may be left out."], "caution": "Some of these results are doubtful; see the notes after them.", "values": {"host_band_gap_eV": 1.35, "stable_charges": [1, 0, -1], "transition_levels": [{"charges": "+1/0", "above_valence_band_eV": 0.89, "below_conduction_band_eV": 0.46}, {"charges": "0/-1", "above_valence_band_eV": 1.06, "below_conduction_band_eV": 0.29}]}, "structure": {"origin_choice": 2, "cell": {"a": 10.454}, "sites": [["Zn", "8a", 0.125, 0.125, 0.125], ["Rh", "16d", 0.5, 0.5, 0.5], ["Se", "32e", 0.2623, 0.2623, 0.2623]], "relaxed_in": "r²SCAN", "starting_structure": "a calculated one, made by putting other elements into a structure from the Materials Project or the Crystallography Open Database and relaxing it with the learned potential PET-OMat"}, "ground_state": {"method": "r²SCAN", "program": "our DFT code", "energy_above_hull_meV_per_atom": 5, "magnetic_order": "none"}, "notes_on_the_results": {"notes": ["VASP then ran DD-RSH-CAM on three of the defect's structures and on the perfect cell, with the atoms held. Those are the states that were stable in r²SCAN or might become so, and the hybrid hasn't tested any other charge. The valence-band top is the perfect cell's highest level, moved by DD-RSH-CAM's own step from its k-point to the true top, and the gap of 1.4 eV is DD-RSH-CAM's by our DFT code. The step from the perfect cell's highest filled level to the valence-band top is 0.04 eV, by two DD-RSH-CAM runs in our DFT code on r²SCAN's structures: the perfect supercell at its one k-point, and the crystal's own cell on a k-mesh. Having only one k-point shifts that level, usually downwards through the exact exchange, and counting the step from it cancels that error. DD-RSH-CAM's share of exact exchange falls from 100% at short range to 7% at long range, which is the inverse of the crystal's electronic permittivity, and is half way between at 0.4 Å. Where a band edge is made of d levels whose shell isn't full, DD-RSH-CAM's gap can be far too wide: by 1 to 3 eV in the monoxides from MnO to NiO (Liu et al., 2020, J. Phys.: Condens. Matter 32, 015502). In our tests it is 0.7 eV too wide in TiO₂, whose shell is empty, and in LiCoO₂, whose cobalt has no moment, it is 6.5 eV where HSE06 gives 4.2.", "As the Fermi level rises through the gap, the defect's charge goes from +1 to 0, then −1. (+1/0) lies 0.89 eV above the valence-band top and 0.46 eV below the conduction-band bottom. (0/−1) lies 1.06 eV above the valence-band top and 0.29 eV below the conduction-band bottom.", "Counting from the valence-band top, the study from r²SCAN's energies, in HSE06's gap of 1.3 eV, has (+1/−1) at 0.95 eV. That puts (+1/−1) 0.38 eV below HSE06's conduction-band bottom.", "At a charge of +1, it has 1 Se at 1.59 Å and 1 Rh at 1.77 Å. At a charge of 0, with one unpaired electron and 56% of the atoms' spin on one Rh, it has 1 Se at 1.58 Å and 1 Rh at 1.70 Å. At a charge of −1, it has 2 Zn at 1.74 Å.", "The charge 0 is stable by only 0.09 eV, which is within this method's error, so it may not be stable at all.", "The remaining notes are on the crystal's structure and ground state.", "At its size, the gap in r²SCAN is typically 20 to 40% too narrow, by our tests, and can be under half the real one."]}, "run_times": {"this_property": ["Our DFT code, r²SCAN DFPT permittivity and Born charges with their ground state (14 atoms, 5×5×5 k-mesh, further k-points of its own for the field's response): 24 s on 16 vCPUs (AMD EPYC).", "Our DFT code, RPA@r²SCAN dielectric matrix at one q-point with its ground state (14 atoms, 4 k-points, 1,192 empty bands, 150 eV screening cutoff): 20 s on 16 vCPUs (AMD EPYC).", "Our DFT code, DD-RSH-CAM single point (14 atoms, 4×4×4 k-mesh): 97 s on 16 vCPUs (Intel Xeon).", "Our DFT code, DD-RSH-CAM's screened stand-in single point with band energies (14 atoms, 4×4×4 k-mesh, bands at 3 k-points): 86 s on 16 vCPUs (AMD EPYC).", "Our DFT code, r²SCAN single point (14 atoms, 3×3×3 k-mesh): 6 s on 4 vCPUs (AMD EPYC).", "Our DFT code, HSE06 single point with band energies (14 atoms, 4×4×4 k-mesh, bands at 3 k-points): 89 s on 16 vCPUs (AMD EPYC).", "Our DFT code, r²SCAN single point with band energies (14 atoms, 4×4×4 k-mesh, bands at 4 k-points): 9 s on 4 vCPUs (Intel Xeon).", "Our DFT code, r²SCAN DFPT Γ-point phonons, permittivity and Born charges with their ground state (14 atoms, 5×5×5 k-mesh, further k-points of its own for the field's response): 72 s on 16 vCPUs (AMD EPYC).", "pydefect, finite-size charge corrections, 13 runs: 2 s each on 4 vCPUs (AMD EPYC), summing to 26 s.", "Our DFT code, DD-RSH-CAM single point of the perfect supercell for the step to the valence-band top (56 atoms, 1 k-point): 17 s on 16 vCPUs (Intel Xeon).", "Our DFT code, DD-RSH-CAM single point with band edges for the step to the valence-band top (14 atoms, 80 k-points): 33 s on 16 vCPUs (Intel Xeon).", "Its runs, timed or not, include those on the perfect crystal, and the semilocal search for the defect's structures."]}}